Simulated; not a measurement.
{"formula": "BaLaAuO3", "space_group": "Cmcm", "property": "Seebeck coefficient against doping and temperature", "of": {"carriers": "holes"}, "method": {"name": "Boltzmann equation at a constant relaxation time, on HSE06's bands with spin–orbit coupling, as our own script fitted them to its levels and r²SCAN's", "program": "The DFT code and BoltzTraP2 26.3.1", "known_error": "In our only tests with gaps over 1 eV in r²SCAN, on three oxides and TiCoSb, whose gaps reach 2.2 eV, it fell short of all 14 measured coefficients, typically by a third."}, "notes": ["BoltzTraP2 interpolated the bands from 322 k-points that symmetry leaves distinct, and misses further points near the edges by about 1 meV.", "Each mass is that of one parabolic band with as many holes and the same conductivity or Seebeck coefficient.", "While one sign of carrier conducts, the coefficient depends on how the relaxation time changes with energy, and not on its length. The second set of values has scattering in proportion to the density of states, which in doped crystals missed measurements by more, nearly always falling short, and sometimes had the wrong sign.", "Doping only moves the Fermi level in the static crystal's bands, which is crude at 10²¹ per cm³. Phonon drag and polarons are left out, and whether the crystal can be so doped or so heated isn't calculated.", "The remaining notes are on the crystal's structure and ground state.", "In our tests on compounds of Rh, Ir, Pd, Pt or Au with oxygen or a halogen, the gap in r²SCAN was typically 30 to 50% narrower than HSE06's, which may itself be too wide.", "With spin–orbit coupling a gap in r²SCAN is usually too narrow, so it needn't be nearer the real one than the gap without."], "caution": "Some of these results are doubtful; see the notes after them.", "structure": {"cell": {"a": 3.993, "b": 13.954, "c": 8.786}, "sites": [["Ba", "4c", 0, 0.3153, 0.25], ["La", "4a", 0, 0, 0], ["Au", "4c", 0, 0.6142, 0.25], ["O", "4c", 0, 0.929, 0.25], ["O", "8f", 0, 0.3895, 0.5227]], "relaxed_in": "r²SCAN", "starting_structure": "a calculated one from the Open Quantum Materials Database"}, "values": {"net_doping_per_cm3": [1e+18, 1e+19, 1e+20, 1e+21], "seebeck_coefficient_microvolt_per_K": {"300 K": [702, 504, 308, 125], "600 K": [771, 573, 375, 179], "900 K": [809, 611, 413, 216]}, "seebeck_coefficient_with_scattering_by_density_of_states_microvolt_per_K": {"300 K": [636, 438, 247, 91], "600 K": [728, 530, 332, 142], "900 K": [774, 576, 378, 184]}, "seebeck_coefficient_by_axis_microvolt_per_K": {"a": {"300 K": [760, 562, 368, 180], "600 K": [841, 643, 444, 247], "900 K": [880, 681, 483, 285]}, "b": {"300 K": [644, 446, 249, 68], "600 K": [745, 546, 350, 172], "900 K": [829, 632, 435, 252]}, "c": {"300 K": [703, 504, 308, 122], "600 K": [764, 566, 368, 170], "900 K": [796, 598, 399, 200]}}, "conductivity_over_relaxation_time_1e18_per_ohm_m_s": {"300 K": [0.01, 0.1, 1.0, 8.9], "600 K": [0.0075, 0.075, 0.74, 6.7], "900 K": [0.0057, 0.057, 0.56, 5.2]}, "conductivity_over_relaxation_time_by_axis_1e18_per_ohm_m_s": {"a": {"300 K": [0.0019, 0.019, 0.19, 2.2], "600 K": [0.0023, 0.023, 0.23, 2.4], "900 K": [0.0024, 0.024, 0.24, 2.5]}, "b": {"300 K": [0.0021, 0.021, 0.2, 1.1], "600 K": [0.001, 0.01, 0.1, 0.8], "900 K": [0.00078, 0.0078, 0.077, 0.7]}, "c": {"300 K": [0.027, 0.27, 2.6, 23], "600 K": [0.019, 0.19, 1.9, 17], "900 K": [0.014, 0.14, 1.4, 12]}}, "fermi_level_below_the_valence_band_top_eV": {"300 K": [-0.15, -0.09, -0.02, 0.06], "600 K": [-0.35, -0.24, -0.11, 0.02], "900 K": [-0.58, -0.41, -0.23, -0.04]}, "conductivity_mass_in_electron_masses": {"300 K": [2.8, 2.8, 2.8, 3.2], "600 K": [3.7, 3.7, 3.8, 4.2], "900 K": [5.0, 5.0, 5.0, 5.4]}, "seebeck_mass_in_electron_masses": {"300 K": [5.0, 5.0, 5.0, 4.7], "600 K": [4.3, 4.3, 4.3, 4.0], "900 K": [3.8, 3.9, 3.8, 3.7]}, "highest_power_factor_over_relaxation_time_1e10_W_per_m_K2_s": {"300 K": 15, "600 K": 22, "900 K": 24}, "doping_at_that_power_factor_per_cm3": {"300 K": 6e+20, "600 K": 9e+20, "900 K": 1e+21}, "seebeck_coefficient_at_that_power_factor_microvolt_per_K": {"300 K": 168, "600 K": 186, "900 K": 216}, "gap_of_these_bands_eV": 3.39}, "ground_state": {"method": "r²SCAN", "program": "dft", "energy_above_hull_meV_per_atom": 70, "magnetic_order": "none"}, "notes_on_the_results": {"notes": ["The bands are r²SCAN's, corrected by a fit to HSE06's own levels at 51 k-points. Near the edges the fit misses a point that is left out of it by about 8 meV, on average.", "The bands have a gap of 3.39 eV, against a gap of 2.56 eV in r²SCAN with spin–orbit coupling. HSE06 places f bands only roughly, so these results would be unreliable if the narrow f bands of La lay near a band edge, which this calculation doesn't tell.", "Within 0.3 eV of their top, the valence bands have maxima at Γ (one valley), at a point near k = (0.43, 0.05, 0) (2 valleys, 0.14 eV lower), at the zone-boundary point k = (0.5, 0.5, 0) (one valley, 0.27 eV lower) and at a point near k = (0.39, 0.01, 0.42) (2 valleys, 0.28 eV lower). Here k is in the reciprocal axes of the conventional cell. Near the valence band's top the fit misses one of HSE06's own levels by 33 meV, so a valley there may be only the fit's, and the holes' masses and coefficients may be well off. Valleys with a barrier of under 15 meV between them count as one.", "The values without an axis are for grains of all orientations side by side. It can conduct under 5% as well along b as it does at best, so the coefficient there is of little use.", "The highest power factor is sought among the dopings of 10¹⁷ to 10²¹ per cm³ that give the coefficient the carriers' own sign, and leave the Fermi level within 0.5 eV of the gap. At 900 K it is still rising at one of those limits."]}, "run_times": {"this_property": ["r²SCAN+SOC single point with band energies, 6 runs (12 atoms, 40 k-points): from 18 s (bands at 9 k-points) to 73 s (bands at 92 k-points) on 16 vCPUs (Intel Xeon), summing to 4.2 min.", "Gaussian-process model of a hybrid's correction to the bands, 4 runs: 2 to 3 s each on 4 vCPUs (AMD EPYC), summing to 9 s.", "HSE06+SOC single point with band energies, 3 runs (12 atoms, 20 k-points, light settings): from 1.7 min to 2.9 min (both of those: bands at 12 k-points) on 16 vCPUs (Intel Xeon), summing to 7.2 min.", "BoltzTraP2, band interpolation and Boltzmann transport (12 atoms, 11 bands, 322 irreducible k-points): 6 s on 4 vCPUs (AMD EPYC).", "BoltzTraP2, band interpolation and search for valleys (12 atoms, 11 bands, 322 irreducible k-points): 2 s on 4 vCPUs (AMD EPYC).", "Together these used 3.1 vCPU-hours."]}}